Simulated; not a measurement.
{"formula": "CsHIF7", "space_group": "P-1", "property": "lattice thermal conductivity", "of": {"temperature_K": 300}, "method": {"name": "the phonons' Boltzmann equation with three-phonon, four-phonon and isotope scattering, and wave-like tunnelling between branches, on forces from r²SCAN", "program": "The DFT code, phono3py 4.13 and FourPhonon 1.3, with our own scripts for the force constants", "known_error": "In our tests near 300 K, some in PBEsol, crystals that were too anharmonic for this method or had imaginary modes came out at 0.3 to 4 times the measured value."}, "notes": ["An element's sites are numbered in the order in which the structure lists them.", "Wavevectors q are in the reciprocal axes of the conventional cell.", "The values leave out spin–orbit coupling.", "The remaining notes are on the crystal's structure and ground state.", "The gap of a halide in r²SCAN is typically 25 to 35% too narrow, by our tests.", "With spin–orbit coupling a gap in r²SCAN is usually too narrow, so it needn't be nearer the real one than the gap without."], "caution": "Some of these results are doubtful; see the notes after them.", "values": {"conductivity_W_per_m_K": null}, "structure": {"cell": {"a": 5.324, "b": 8.197, "c": 8.442, "alpha": 108.7, "beta": 106.31, "gamma": 92.14}, "sites": [["Cs", "2i", 0.1556, 0.3307, 0.2264], ["H", "2i", 0.1883, 0.7147, 0.5559], ["I", "2i", 0.3041, 0.1471, 0.7315], ["F", "2i", 0.0583, 0.8469, 0.5317], ["F", "2i", 0.115, 0.3307, 0.8327], ["F", "2i", 0.2264, 0.0367, 0.8886], ["F", "2i", 0.2716, 0.6165, 0.5852], ["F", "2i", 0.41, 0.9895, 0.2913], ["F", "2i", 0.4346, 0.7263, 0.0569], ["F", "2i", 0.4722, 0.3068, 0.6554]], "relaxed_in": "r²SCAN", "starting_structure": "a measured one from the Crystallography Open Database"}, "ground_state": {"method": "r²SCAN", "program": "dft", "energy_above_hull_meV_per_atom": 0, "magnetic_order": "none"}, "notes_on_the_results": {"notes": ["The conductivity isn't settled, since the calculation gives its phonons a mean width of 24.9% of their frequencies, counting none as over 100%, which is too wide for the method, whose limit is 8%. That width may be the method's error, since the crystal has stiff bonds, with phonons up to 2673 cm⁻¹, and where such bonds swing, as in a molecular ion, this method can overstate four-phonon scattering. Without four-phonon scattering, whose calculated rates are unsure once they are so high, the mean width would be 7.7%. The fitted force constants give no imaginary phonon.", "The solution itself came to 0.57 W/(m K), as a mean over directions. That and the figures below may be far off, and count as no values. In our tests, crystals that were too anharmonic mostly came out at 0.4 to 0.9 times their measured conductivities, but CuI at 4 times. The force constants were fitted to the forces in 142 randomly displaced supercells, with Born charges found by perturbation theory with r²SCAN.", "By direction, the solution came to 0.49 W/(m K) along a, 0.82 along b and 0.45 along c, and its principal values are 0.39, 0.39 and 0.93. The lowest lies 20° from c.", "The heat capacity is 1.98 MJ/(m³ K). In displacements as large as classical thermal motion's, the cubic forces are 23% of the harmonic ones. The strongest bonds set that figure, which says little of a loosely held atom. Over all the modes, most of which carry little heat, the phonons' widths are on average 24.9% of their frequencies, and would be 7.7% without four-phonon scattering. Four-phonon collisions make 50% of the scattering of those that carry the heat.", "Half of the heat is carried by phonons below 28 cm⁻¹, and nine tenths below 544, in a spectrum that reaches 2673 and whose widest gap runs from 1081 to 2581. Half is carried by free paths of over 0.93 nm, in modes that hold 1.4% of the heat capacity. Half is carried by phonons that are faster than 1.2 km/s, and half by those that live longer than 0.81 ps. These medians follow whichever modes still carry the heat, so more scattering can raise them. Those figures are of the mean over directions. In the worst one, half of the heat is carried by modes that hold 0.96% of the heat capacity, and the carriers' velocities have a median component that way of 0.79 km/s, and their lifetimes a median of 0.64 ps. In the best, those are 0.72%, 0.82 km/s and 0.99 ps.", "By frequency, in steps of 100 cm⁻¹ from zero, the shares of the heat are 69, 4, 6, 3, 2 and 16%, with 2% above 600. By branch, counted from the lowest at each wavevector, the first 6 carry 21, 20, 12, 4, 3 and 2%, and the other 54 together 38%.", "These are the 8 modes with the largest shares of the heat on this mesh of 315 wavevectors, each with its number of equivalent wavevectors, its frequency, speed and lifetime, and their joint share: branch 3 at q = (1/9, 0, 0), ×2, 17 cm⁻¹, 2.2 km/s, 3.1 ps, 2.7%; branch 2 at q = (0, 1/7, 0), ×2, 9 cm⁻¹, 1.6 km/s, 7.2 ps, 2.5%; branch 1 at q = (1/9, 0, −1/5), ×2, 9 cm⁻¹, 1.4 km/s, 6.4 ps, 2.2%; branch 2 at q = (1/9, 0, 0), ×2, 10 cm⁻¹, 1.4 km/s, 5.8 ps, 2.1%; branch 3 at q = (1/9, −1/7, 0), ×2, 22 cm⁻¹, 2.3 km/s, 2.5 ps, 2.0%; branch 1 at q = (0, 0, 1/5), ×2, 10 cm⁻¹, 1.1 km/s, 8.2 ps, 1.9%; branch 1 at q = (0, 1/7, 0), ×2, 7 cm⁻¹, 1.2 km/s, 7.9 ps, 1.6%; branch 2 at q = (1/9, −1/7, 0), ×2, 13 cm⁻¹, 1.5 km/s, 3.9 ps, 1.4%. The modes nearest Γ also stand for the longer waves that the mesh misses, so their shares, and those of the lowest frequencies, depend on the mesh. The four-phonon rates are sampled at random, so the lifetime and share of a mode that is scattered mostly that way can be far off.", "It would be 25% higher without four-phonon scattering, the same with one isotope of each element, and the same by relaxation times, which treat every collision as resisting the flow. Tunnelling between modes gives 86% of it, or 0.49 W/(m K), which is left out of the shares of the heat above. In grains of 100 nm, whose walls scatter every phonon, it is 0.57 W/(m K), or 100% as much. That includes 0.49 W/(m K) of tunnelling, which was calculated again with the walls' scattering added to the modes' widths. Of the heat in those grains, tunnelling aside, half is carried below 29 cm⁻¹ and nine tenths below 547, and the lowest three branches carry 52%. With tunnelling, the conductivity within such a grain is 0.49 W/(m K) along a, 0.82 along b and 0.45 along c. Tunnelling isn't calculated again for the mean values without four-phonon scattering and with one isotope of each element, but is held at 0.49 W/(m K).", "By the fitted force constants, the lowest optical mode at Γ is 31 cm⁻¹, with 50% of its kinetic energy on F (16% on F6) and 42% on I; and the lowest mode of the waves that double the cell, at q = (0, 0, 1/2), is 18 cm⁻¹, with 35% of its kinetic energy on I, 34% on F and 30% on Cs. Under 40 cm⁻¹ the fit can be off by tens of cm⁻¹, and can hide a weak instability. A mode can be low because its atoms are heavy, so these shares needn't show which atom is held most loosely.", "At 300 K its phonons are strongly damped. Heat then also shifts their frequencies, which is left out, and can change the value by a third or more. The widths and the four-phonon share may be too high, and the conductivity too low, since the crystal has stiff bonds, with phonons up to 2673 cm⁻¹, and where such bonds swing, as in a molecular ion, this method can overstate four-phonon scattering. Hydrogen's zero-point motion is large, and its effect on the force constants is left out. In our test, r²SCAN gave LiH 1.5 times its measured conductivity, and NaH 3 times a pressed pellet's.", "A separate calculation of its harmonic spectrum, by frozen waves, found no imaginary mode at its own wavevectors."]}, "run_times": {"this_property": ["Drawing of randomly displaced supercells: 3 s on 4 vCPUs (AMD EPYC).", "r²SCAN single point, 120 runs: from 5 s (60 atoms, 6 k-points) to 60 s (100 atoms, 6 k-points) on 16 vCPUs, summing to 30 min.", "r²SCAN single point, 26 runs: from 11 s to 14 s (both of those: 60 atoms, 4 k-points) on 4 vCPUs (AMD EPYC), summing to 5.4 min.", "r²SCAN DFPT permittivity and Born charges with their ground state (20 atoms, 36 k-points, further k-points of its own for the field's response): 25 s on 16 vCPUs (Intel Xeon).", "phono3py and FourPhonon, phonon Boltzmann transport with three-phonon scattering and randomly sampled four-phonon processes, after a fit of force constants to given forces (20 atoms, 315 three-phonon q-points): 22 min on 16 vCPUs (AMD EPYC).", "Together these used 14 vCPU-hours."]}}